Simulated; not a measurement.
{"what": "The passage of one Ta atom through monolayer h-BN with a single B vacancy.", "series": ["Metals through monolayer h-BN with a single B vacancy (the metal changes)", "Ta through monolayer h-BN with a single B vacancy, under biaxial tension (the strain changes)", "Ta through openings in monolayer h-BN (the opening changes)"], "method": "Plane-wave PAW DFT in our DFT code, with a smooth cutoff about 510 eV, Gaussian smearing of 0.01 eV, a dipole correction and a search for lower electronic states at each minimum and top. Structures, and every value that names no other method, are from r²SCAN+rVV10 on Γ alone, at its own lattice constant. The values of HSE06+rVV10, rev-vdW-DF2, RPBE are single points at those structures, and not their own minima or saddles. HSE06's rVV10 has our DFT code's own fitted damping. RPBE has no dispersion. The periodic cell is neutral, with one guest, and the sheet free-standing, with no substrate, metal film or field. Energies are static, with no zero-point or thermal terms, and with collinear spin and no spin–orbit coupling.", "search": "The learned potential PET-MAD-S 1.6 proposed the structures: it dropped the atom on up to ten spots of each face (or of one, where they're alike) and put it at 16 random places in the sheet, all within 2.3 Å of the defect's middle, and relaxed 15 ways through, of which 1 had its minima relaxed in DFT. The minima and tops given here were then relaxed in r²SCAN+rVV10, with every atom free and the cell fixed, the tops by a climbing elastic band. The atom was also dropped into the widest channel in r²SCAN+rVV10 itself. The path is the lowest over all those hops, which may be joined through copies by symmetry. Hops that looked far lower than the highest weren't climbed. No path was tried on which the atom stays behind in place of one of the sheet's, so a lower route may exist.", "lab_check": "The barriers are unchecked, as we found no measured one for a metal's passage through a known opening. Against related measurements, mostly on supported sheets or bulk crystals, r²SCAN+rVV10 missed two of our marks. Taking a top under the free atom's energy plus 0.3 eV as passable, it gave 4 of 5 reported outcomes (3 of them inferred with DFT's help), but not the only one that was blocked, Au at bilayer silica. For K on graphene it gave a binding 46% (0.46 eV) stronger, and a height just over 7% lower, than those on graphite, against marks of 25% and 7%. It met our marks on 6 bond lengths in graphene's holes (1.2% off on average; 4 are EXAFS fits of N-doped carbon powders) and on adatoms' sites and magnetism (5 of 6 right, but not Co's site).", "known_errors": "The search can miss a lower path or minimum. A second one, with other random starts and twice the effort, moved 5 of 58 random cases' barriers by over 0.1 eV: one down by 0.4 eV (53%), and four up by 8 to 14%. Another learned potential led DFT to a barrier over 0.1 eV lower in 2 of 27 (by 4 to 5%), and to such a deeper minimum in 1 of 28 (by 7% of its binding). Cells about twice as large moved 10 barriers by 0.05 eV on average (1.5% of their mean, but 45% of the smallest), and their binding energies by up to 7%, though the cases that depend most on the k-mesh weren't among them. In 4 cases VASP, on the same structures, differed by up to 0.02 eV in the barrier (at most 8%) and up to 0.13 eV in the binding energy (29% of that one).", "definitions": "A minimum counts if the guest has pulled none of the sheet's atoms from its place and lies within 3.1 Å of the defect's axis, or else only where no other was found. A landing is the lowest such one that an atom dropped from that side relaxed into, which can lie within the sheet, or at which the proposed paths stopped at over 0.5 Å from the middle on that side, if the way from there has the same top. A barrier is the path's top over that landing, so it leaves out the energy to get away again afterwards. The binding energy is the free atom's and the empty sheet's, less that of the deepest minimum that counts, which needn't lie on the path. A height is over the sheet's middle plane, as that lies about the atom. The solid metal is bcc Ta.", "empty_sheet": {"cell": "N36B35", "unstrained_lattice_constant_A": 2.499, "faces_are_alike": true, "widest_straight_channel_radius_to_the_nuclei_A": 1.56, "buckling_A": 0.51, "cell_moment_muB": {"r²SCAN+rVV10": 1.0, "HSE06+rVV10": 1.0, "rev-vdW-DF2": 1.0, "RPBE": 1.0}, "highest_filled_and_lowest_empty_level_from_the_upper_vacuum_eV": {"r²SCAN+rVV10": [-6.07, -4.8], "HSE06+rVV10": [-6.62, -4.47]}, "about": "This is the lowest form that was found from starts near the plain cut. One whose atoms have hopped to other sites could be lower.", "largest_move_as_the_opening_relaxed_A": 0.3}, "free_atom_moment_muB": {"r²SCAN+rVV10": 3.0, "HSE06+rVV10": 3.0, "rev-vdW-DF2": 3.0, "RPBE": 3.0}, "outcome": "In r²SCAN+rVV10 the cell's moment is 2 μB at the upper landing and 0 at the top, so the barrier assumes that the spin changes freely on the way. In r²SCAN+rVV10 the opening holds the atom 11.1 eV more tightly than the perfect sheet does, so getting away costs more than passing.", "energies": {"barrier_from_above_eV": {"r²SCAN+rVV10": 1.22, "HSE06+rVV10": 1.21, "rev-vdW-DF2": 1.16, "RPBE": 1.47}, "binding_energy_eV": {"r²SCAN+rVV10": 11.85, "HSE06+rVV10": 12.05, "rev-vdW-DF2": 11.76, "RPBE": 10.98}, "top_over_the_free_atom_eV": {"r²SCAN+rVV10": -10.63, "HSE06+rVV10": -10.84, "rev-vdW-DF2": -10.6, "RPBE": -9.51}, "deepest_minimum_over_the_solid_metal_eV": {"r²SCAN+rVV10": -3.55}, "top_over_the_solid_metal_eV": {"r²SCAN+rVV10": -2.33}, "deepest_minimum_over_an_adatom_on_the_perfect_sheet_eV": {"r²SCAN+rVV10": -11.05, "HSE06+rVV10": -11.37, "rev-vdW-DF2": -11.09, "RPBE": -10.88}, "top_over_an_adatom_on_the_perfect_sheet_eV": {"r²SCAN+rVV10": -9.83, "HSE06+rVV10": -10.16, "rev-vdW-DF2": -9.94, "RPBE": -9.42}}, "agreement": {"barrier_from_above": "The 4 functionals span 0.31 eV (25% of r²SCAN+rVV10's value), and agree on the sign.", "binding_energy": "The 4 functionals span 1.07 eV (9% of r²SCAN+rVV10's value), and agree on the sign.", "top_over_the_free_atom": "The 4 functionals span 1.33 eV (13% of r²SCAN+rVV10's value), and agree on the sign."}, "rates": {"about": "log₁₀ of the passages a second of an atom at the upper landing, by Arrhenius's law with an assumed, and not calculated, attempt frequency of 10¹³ per second. It leaves out getting away on the far side, and the atom's leaving by easier ways.", "at_100_C": {"r²SCAN+rVV10": -3.5, "HSE06+rVV10": -3.3, "rev-vdW-DF2": -2.7, "RPBE": -6.9, "spread_in_decades": 4.2}, "at_400_C": {"r²SCAN+rVV10": 3.9, "HSE06+rVV10": 3.9, "rev-vdW-DF2": 4.3, "RPBE": 2.0, "spread_in_decades": 2.3}}, "landing_from_above": {"height_A": 1.34, "nearest_neighbours_A": {"N": [1.94, 1.95, 1.95]}, "guest_hirshfeld_moment_muB": 1.71, "guest_bader_charge_e": 1.6, "largest_move_of_a_sheet_atom_A": 0.99, "cell_moment_muB": {"r²SCAN+rVV10": 2.0, "HSE06+rVV10": 2.0, "rev-vdW-DF2": 2.0, "RPBE": 2.0}, "highest_filled_and_lowest_empty_level_from_the_upper_vacuum_eV": {"r²SCAN+rVV10": [-3.31, -2.6], "HSE06+rVV10": [-3.85, -2.17]}}, "top_of_the_path": {"height_A": -0.49, "nearest_neighbours_A": {"N": [1.88, 1.88, 1.89], "B": [2.65, 2.65, 2.66, 2.66, 2.67, 2.67]}, "guest_hirshfeld_moment_muB": 0.01, "guest_bader_charge_e": 1.56, "largest_move_of_a_sheet_atom_A": 0.98, "cell_moment_muB": {"r²SCAN+rVV10": 0.0, "HSE06+rVV10": 0.0, "rev-vdW-DF2": 0.0, "RPBE": 0.0}, "highest_filled_and_lowest_empty_level_from_the_upper_vacuum_eV": {"r²SCAN+rVV10": [-2.74, -1.55], "HSE06+rVV10": [-3.07, -1.21]}, "energy_of_bending_the_sheet_alone_eV": 0.94}, "path": {"about": "From above to below, in r²SCAN+rVV10. Energies count from the landing from above, and the images' include the smearing's entropy.", "steps": [{"minimum_eV": 0.0, "height_A": 1.34, "nearest_neighbours_A": {"N": [1.94, 1.95, 1.95]}}, {"hop": "climbed", "top_eV": 1.22, "images_height_A": [1.34, 0.5, -0.49, -1.0, -1.22, -1.34], "images_eV": [0.0, 0.95, 1.22, 0.55, 0.24, 0.0], "images_cell_moment_muB": [2.0, 0.0, 0.0, 2.0, 2.0, 2.0]}, {"minimum_eV": 0.0, "height_A": -1.34, "nearest_neighbours_A": {"N": [1.94, 1.95, 1.95]}}], "crosses_this_far_from_the_axis_A": 0.0}, "structures": {"about": "Cartesian positions in Å, from r²SCAN+rVV10, of the guest and of 24 of the sheet's atoms about its way.", "cell": [[14.996, 0.0, 0.0], [-7.498, 12.987, 0.0], [0.0, 0.0, 14.0]], "empty": ["N 1.34 -0.78 0.00", "B -1.26 2.16 0.10", "N 0.02 1.59 0.26", "N -1.25 3.62 0.09", "B 1.22 -2.18 0.00", "N 2.50 -2.89 0.01", "B 2.50 0.03 0.00", "N 3.75 -0.72 -0.01", "B 1.28 2.18 0.10", "N 2.52 1.46 0.01", "B 0.00 4.34 0.08", "N 1.26 3.63 0.08", "B 3.74 -2.16 0.00", "B 3.76 2.18 0.00", "N -3.76 -0.73 -0.09", "B -3.75 -2.17 -0.08", "N -2.51 -2.91 -0.08", "B -2.50 0.01 -0.10", "N -1.37 -0.81 -0.26", "B -3.75 2.16 0.00", "N -2.50 1.44 0.00", "B 0.00 -4.35 0.00", "B -1.25 -2.20 -0.10", "N -0.01 -2.91 -0.02"], "landing_from_above": ["Ta 0.00 0.01 1.79", "N 1.40 -0.84 0.73", "B -1.26 2.25 0.42", "N 0.00 1.70 0.85", "N -1.26 3.64 0.05", "B 1.29 -2.22 0.37", "N 2.51 -2.91 0.04", "B 2.54 -0.02 0.39", "N 3.76 -0.72 0.08", "B 1.26 2.25 0.42", "N 2.49 1.45 0.36", "B 0.00 4.35 -0.03", "N 1.26 3.64 0.05", "B 3.75 -2.17 -0.01", "B 3.74 2.16 0.11", "N -3.76 -0.72 0.08", "B -3.75 -2.17 -0.01", "N -2.51 -2.91 0.04", "B -2.54 -0.02 0.39", "N -1.40 -0.84 0.73", "B -3.74 2.16 0.11", "N -2.49 1.45 0.36", "B 0.00 -4.34 0.06", "B -1.29 -2.22 0.37", "N 0.00 -2.90 0.31"], "top_of_the_path": ["Ta 0.00 -0.01 -0.02", "N 1.50 -0.86 0.72", "B -1.29 2.27 0.46", "N 0.00 1.71 0.77", "N -1.27 3.67 0.18", "B 1.33 -2.25 0.44", "N 2.55 -2.94 0.16", "B 2.63 -0.02 0.43", "N 3.83 -0.74 0.15", "B 1.29 2.27 0.46", "N 2.52 1.45 0.38", "B 0.00 4.37 0.08", "N 1.27 3.67 0.18", "B 3.79 -2.18 0.05", "B 3.75 2.17 0.09", "N -3.83 -0.74 0.14", "B -3.79 -2.18 0.05", "N -2.55 -2.94 0.16", "B -2.63 -0.02 0.43", "N -1.50 -0.86 0.71", "B -3.75 2.17 0.09", "N -2.52 1.45 0.38", "B 0.00 -4.33 0.10", "B -1.33 -2.25 0.44", "N 0.00 -2.90 0.38"]}, "run_times": ["relaxation with r²SCAN+rVV10 in our DFT code (2 atoms): 4 s on 8 vCPUs (AMD EPYC).", "starting structures, relaxed by the learned potential PET-MAD-S 1.6 (71 atoms): 75 s on 4 vCPUs (AMD EPYC).", "r²SCAN+rVV10 relaxations in our DFT code, with searches for lower electronic states, 17 runs (71 to 72 atoms): 71 to 256 s each on 16 vCPUs (AMD EPYC).", "a search for resting places and paths, by the learned potential PET-MAD-S 1.6 (72 atoms): 469 s on 8 vCPUs (Intel Xeon).", "r²SCAN+rVV10 climbing elastic band in our DFT code, with a search for lower electronic states at its top (72 atoms): 1,161 s on 16 vCPUs (AMD EPYC).", "single points in our DFT code, with searches for lower electronic states, by r²SCAN+rVV10, rev-vdW-DF2, RPBE, 4 runs (1 to 72 atoms): 75 to 808 s each on 16 vCPUs (AMD EPYC, Intel Xeon).", "HSE06+rVV10 single point in our DFT code, started from r²SCAN+rVV10's, with searches for lower electronic states, 4 runs (1 to 72 atoms): 21 to 51 s each on one H200.", "single points in our DFT code, with searches for lower electronic states, by r²SCAN+rVV10 (71 atoms): 80 s on 16 vCPUs (AMD EPYC).", "r²SCAN+rVV10 relaxation of the solid metal in our DFT code (1 atoms): 22 s on 8 vCPUs (AMD EPYC)."]}